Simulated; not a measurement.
{"formula": "Ni2IrSe6", "space_group": "C2/m", "property": "orbital make-up of the electronic states", "method": {"name": "r²SCAN+rVV10, with Löwdin's projections of the states", "program": "our DFT code", "known_error": "In our tests on 61 crystals, our DFT code and VASP agreed within 0.05 eV on a centre and 1 point on a share nine times in ten, but another choice of orbitals often changes a share by 10 to 60% of itself, and typically moves a centre by 0.1 eV, or by 0.3 for an early metal's d and 0.7 for a metal's p."}, "notes": ["Our DFT code projects the states on free atoms' orbitals, made orthogonal by Löwdin's method, and our own script averages over energy, so counts and shares are approximate.", "A shell's centre is the mean energy of the middle 80% of its filled states, over all its element's atoms, and its marks are the means around their 10% and 90% points. Its count includes its share of the bonds, so a formally empty shell has one too.", "Energies are from the Fermi level, and states are counted down to −12 eV, or −17 for Se 4p. A shell may have gaps between its marks, so its centre is a mean and needn't be a level. Weight in a distant band can pull a mark far out, and the centre too.", "Densities of states are of both spins, and are converged to about 5%, except beside narrow peaks and in dips. Those at the Fermi level are averaged over about 0.1 eV, so beside a steep edge they take in its tail.", "The rest of the states lies in shells that aren't named, such as most elements' outer s, or in no orbital, as between the atoms. Most metals' empty p shells aren't projected on, so their neighbours' counts and shares take in part of that weight.", "These states are calculated without spin–orbit coupling, which would split Ir 5d and Se 4p."], "values": {"filled_shells": {"Ni 3d": {"electrons_per_atom": 8.6, "centre_eV": -2.74, "lower_mark_eV": -4.4, "upper_mark_eV": -1.6}, "Ir 5d": {"electrons_per_atom": 7.6, "centre_eV": -2.87, "lower_mark_eV": -5.5, "upper_mark_eV": -0.8}, "Se 4p": {"electrons_per_atom": 4.3, "centre_eV": -3.69, "lower_mark_eV": -6.2, "upper_mark_eV": -0.9}}, "states_at_the_fermi_level_per_eV_per_atom": 0.25, "mean_states_per_eV_per_atom_in_ranges_from_the_fermi_level": {"−1.5 to 0 eV": 0.65, "−0.3 to 0 eV": 0.32, "0 to 0.3 eV": 0.25, "0 to 1.5 eV": 0.56}, "shares_at_the_fermi_level_percent": {"Se 4p": 66, "Ni 3d": 15, "Ir 5d": 14, "the rest": 5}, "states_at_the_fermi_level_per_eV_per_atom_of_its_element": {"Ni 3d": 0.17, "Ir 5d": 0.31, "Se 4p": 0.24}}, "structure": {"cell": {"a": 11.843, "b": 3.608, "c": 7.94, "beta": 96.64}, "sites": [["Ni", "4i", 0.3294, 0, 0.6659], ["Ir", "2a", 0, 0, 0], ["Se", "4i", 0.1429, 0, 0.52], ["Se", "4i", 0.197, 0, 0.1419], ["Se", "4i", 0.4765, 0, 0.2052]], "relaxed_in": "r²SCAN+rVV10", "starting_structure": "a calculated one from the Alexandria database"}, "ground_state": {"method": "r²SCAN+rVV10", "program": "our DFT code", "energy_above_hull_meV_per_atom": 21, "magnetic_order": "none"}, "notes_on_the_results": {"notes": ["Within 1.5 eV of the Fermi level the density of states, per eV and atom and averaged over about 0.1 eV, is highest (0.99) at the lower end of that range. Within 1.5 eV of the Fermi level it is lowest (0.24) at +0.10 eV."]}, "run_times": {"this_property": ["Our DFT code, r²SCAN+rVV10 single point with density of states (9 atoms, 500 k-points, 3,249-point k-mesh for the density of states): 46 s on 16 vCPUs (AMD EPYC)."]}}